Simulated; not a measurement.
{"formula": "Ni6ZnSb", "space_group": "P-6m2", "property": "orbital make-up of the electronic states", "method": {"name": "r²SCAN, with Löwdin's projections of the states", "program": "our DFT code", "known_error": "In our tests on 61 crystals, our DFT code and VASP agreed within 0.05 eV on a centre and 1 point on a share nine times in ten, but another choice of orbitals often changes a share by 10 to 60% of itself, and typically moves a centre by 0.1 eV, or by 0.3 for an early metal's d and 0.7 for a metal's p."}, "notes": ["Our DFT code projects the states on free atoms' orbitals, made orthogonal by Löwdin's method, and our own script averages over energy, so counts and shares are approximate.", "A shell's centre is the mean energy of the middle 80% of its filled states, over all its element's atoms, and its marks are the means around their 10% and 90% points. Its count includes its share of the bonds, so a formally empty shell has one too.", "In our tests against measurement (in arXiv:1505.05245 and arXiv:2007.11150), r²SCAN put the d states of Zn and Cd 1.6 to 3.2 eV too high.", "Energies are from the Fermi level, and states are counted down to −12 eV, or −17 for Zn 3d, Sb 5s and Sb 5p. A shell may have gaps between its marks, so its centre is a mean and needn't be a level. Weight in a distant band can pull a mark far out, and the centre too.", "Densities of states are of both spins, and are converged to about 5%, except beside narrow peaks and in dips. Those at the Fermi level are averaged over about 0.1 eV, so beside a steep edge they take in its tail.", "The rest of the states lies in shells that aren't named, such as most elements' outer s, or in no orbital, as between the atoms. Most metals' empty p shells aren't projected on, so their neighbours' counts and shares take in part of that weight.", "These states are calculated without spin–orbit coupling, which would split Sb 5p."], "caution": "The crystal's structure or ground state is in some doubt; see the notes after the results.", "structure": {"cell": {"a": 5.14, "c": 4.123}, "sites": [["Ni", "3j", 0.5075, 0.4925, 0], ["Ni", "3k", 0.8315, 0.1685, 0.5], ["Zn", "1a", 0, 0, 0], ["Sb", "1d", "1/3", "2/3", 0.5]], "relaxed_in": "r²SCAN", "starting_structure": "a calculated one from the Open Quantum Materials Database"}, "values": {"filled_shells": {"Ni 3d": {"electrons_per_atom": 8.9, "centre_eV": -1.9, "lower_mark_eV": -3.7, "upper_mark_eV": -0.6}, "Zn 3d": {"electrons_per_atom": 10.0, "centre_eV": -7.21, "lower_mark_eV": -7.4, "upper_mark_eV": -6.6}, "Sb 5s": {"electrons_per_atom": 1.6, "centre_eV": -11.18, "lower_mark_eV": -12.4, "upper_mark_eV": -4.8}, "Sb 5p": {"electrons_per_atom": 3.6, "centre_eV": -5.49, "lower_mark_eV": -7.7, "upper_mark_eV": -2.5}}, "states_at_the_fermi_level_per_eV_per_atom": 0.63, "mean_states_per_eV_per_atom_in_ranges_from_the_fermi_level": {"−1.5 to 0 eV": 1.99, "−0.3 to 0 eV": 0.91, "0 to 0.3 eV": 0.6, "0 to 1.5 eV": 0.44}, "shares_at_the_fermi_level_percent": {"Ni 3d": 87, "Sb 5p": 4, "the rest": 9}, "states_at_the_fermi_level_per_eV_per_atom_of_its_element": {"Ni 3d": 0.73, "Zn 3d": 0.009, "Sb 5s": 0.021, "Sb 5p": 0.19}}, "ground_state": {"method": "r²SCAN", "program": "our DFT code", "energy_above_hull_meV_per_atom": 24, "magnetic_order": "antiferromagnetic", "kind_of_order_is_decided_in_this_method": false}, "notes_on_the_results": {"notes": ["Within 1.5 eV of the Fermi level the density of states, per eV and atom and averaged over about 0.1 eV, is highest (3.10) at −1.10 eV. It stays above half of that from −2.33 to −0.53 eV, which reaches beyond those 1.5 eV. Within 1.5 eV of the Fermi level it is lowest (0.31) at +1.20 eV.", "The remaining notes are on the crystal's structure and ground state.", "The magnetic order is undecided, since the lowest states are too close to rank with confidence. DFT often gives a metal weak moments that the real one lacks, so this one's may not be real."]}, "run_times": {"this_property": ["Our DFT code, r²SCAN single point with density of states (16 atoms, 252 k-points, 1,664-point k-mesh for the density of states, spin-polarised): 2.4 min on 16 vCPUs (AMD EPYC)."]}}